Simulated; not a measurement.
{"formula": "MnCr2TiO6", "space_group": "R3", "property": "Bader charges", "method": {"name": "r²SCAN+U (U = 1.7 eV on Mn, 1 eV on Cr and 1.4 eV on Ti), with Bader's analysis of the density", "program": "our DFT code", "known_error": "In our tests on over 100 crystals, our DFT code's and VASP's mean charges of an element differed by 0.01 e in the median, and by about 0.3 e at most, in perchlorates, where our DFT code's match a calculation with all the electrons."}, "notes": ["A Bader charge is not an oxidation state: in a salt it's usually smaller, and in an alloy it also counts how the atoms share the space.", "Our own script averages the atoms' charges, and gives any maximum of the density on a bond between two like atoms of a non-metal or metalloid to those atoms.", "The remaining notes are on the crystal's structure and ground state.", "In our tests on oxides, the gap in r²SCAN with a U missed measured ones by 0.5 eV on average, and was about as often too wide as too narrow.", "r²SCAN+U can choose the wrong magnetic order, or give one to a crystal that really has none."], "values": {"mean_charges_e": {"Mn": 1.56, "Cr": 1.87, "Ti": 2.35, "O": -1.28}, "mean_basin_volumes_Å3": {"Mn": 9.6, "Cr": 7.8, "Ti": 7.0, "O": 11.7}}, "structure": {"cell": {"a": 5.076, "c": 13.759}, "sites": [["Mn", "3a", 0, 0, 0], ["Cr", "3a", 0, 0, 0.2106], ["Cr", "3a", 0, 0, 0.7111], ["Ti", "3a", 0, 0, 0.5091], ["O", "9b", -0.0028, 0.3162, 0.1197], ["O", "9b", 0.0574, 0.6954, 0.2798]], "relaxed_in": "r²SCAN+U (U = 1.7 eV on Mn, 1 eV on Cr and 1.4 eV on Ti)", "starting_structure": "a calculated one from the Alexandria database"}, "ground_state": {"method": "r²SCAN+U", "program": "our DFT code", "energy_above_hull_meV_per_atom": 48, "magnetic_order": "ferrimagnetic"}, "run_times": {"this_property": ["Our DFT code, r²SCAN+U single point with Bader charges (10 atoms, 432 k-points, spin-polarised): 27 s on 16 vCPUs (AMD EPYC)."]}}